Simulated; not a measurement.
{"formula": "K2PtH4", "space_group": "P4_2/mnm", "property": "Seebeck coefficient against doping and temperature", "of": {"carriers": "holes"}, "method": {"name": "Boltzmann equation at a constant relaxation time, on HSE06's bands with spin–orbit coupling, as our own script fitted them to its levels and r²SCAN's", "program": "The DFT code and BoltzTraP2 26.3.1", "known_error": "In our only tests with gaps over 1 eV in r²SCAN, on three oxides and TiCoSb, whose gaps reach 2.2 eV, it fell short of all 14 measured coefficients, typically by a third. Our checks add no k-points between the lines that a note describes, so a value can occasionally be off by several times what they show, above all where many bands cross near an edge, as in a supercell."}, "notes": ["Each mass is that of one parabolic band with as many holes and the same conductivity or Seebeck coefficient.", "The values without an axis are for grains of all orientations side by side.", "While one sign of carrier conducts, the coefficient depends on how the relaxation time changes with energy, and not on its length. The second set of values has scattering in proportion to the density of states, which in doped crystals missed measurements by more, nearly always falling short, and sometimes had the wrong sign.", "Doping only moves the Fermi level in the static crystal's bands, which is crude at 10²¹ per cm³. Phonon drag and polarons are left out, and whether the crystal can be so doped or so heated isn't calculated.", "The remaining notes are on the crystal's structure and ground state.", "The gap in r²SCAN is typically 20 to 30% too narrow, by our tests.", "With spin–orbit coupling a gap in r²SCAN is usually too narrow, so it needn't be nearer the real one than the gap without."], "caution": "Some of these results are doubtful; see the notes after them.", "structure": {"cell": {"a": 5.583, "c": 8.107}, "sites": [["K", "4d", 0, 0.5, 0.25], ["Pt", "2a", 0, 0, 0], ["H", "4e", 0, 0, 0.2032], ["H", "4f", 0.2088, 0.2088, 0]], "relaxed_in": "r²SCAN", "starting_structure": "a calculated one from the Materials Project"}, "values": {"net_doping_per_cm3": [1e+18, 1e+19, 1e+20, 1e+21], "seebeck_coefficient_microvolt_per_K": {"300 K": [837, 639, 440, 239], "600 K": [853, 654, 456, 254], "900 K": [855, 657, 458, 256]}, "seebeck_coefficient_with_scattering_by_density_of_states_microvolt_per_K": {"300 K": [882, 683, 485, 290], "600 K": [924, 725, 527, 327], "900 K": [914, 716, 517, 316]}, "seebeck_coefficient_by_axis_microvolt_per_K": {"a": {"300 K": [830, 632, 433, 232], "600 K": [846, 648, 449, 247], "900 K": [849, 651, 452, 250]}, "c": {"300 K": [900, 701, 503, 302], "600 K": [893, 694, 496, 293], "900 K": [885, 686, 487, 285]}}, "conductivity_over_relaxation_time_1e18_per_ohm_m_s": {"300 K": [0.0011, 0.011, 0.1, 1.0], "600 K": [0.00071, 0.0071, 0.071, 0.69], "900 K": [0.00055, 0.0055, 0.055, 0.53]}, "conductivity_over_relaxation_time_by_axis_1e18_per_ohm_m_s": {"a": {"300 K": [0.0014, 0.014, 0.14, 1.3], "600 K": [0.00091, 0.0091, 0.091, 0.87], "900 K": [0.00068, 0.0068, 0.068, 0.65]}, "c": {"300 K": [0.00031, 0.0031, 0.031, 0.32], "600 K": [0.00032, 0.0032, 0.032, 0.32], "900 K": [0.00029, 0.0029, 0.029, 0.28]}}, "fermi_level_below_the_valence_band_top_eV": {"300 K": [-0.21, -0.15, -0.09, -0.03], "600 K": [-0.45, -0.33, -0.22, -0.09], "900 K": [-0.7, -0.52, -0.34, -0.16]}, "conductivity_mass_in_electron_masses": {"300 K": [27, 27, 27, 28], "600 K": [40, 40, 40, 41], "900 K": [51, 51, 52, 54]}, "seebeck_mass_in_electron_masses": {"300 K": [14, 14, 14, 13], "600 K": [8.1, 8.1, 8.0, 7.6], "900 K": [5.5, 5.5, 5.5, 5.1]}, "highest_power_factor_over_relaxation_time_1e10_W_per_m_K2_s": {"300 K": 5.7, "600 K": 4.4, "900 K": 3.5}, "doping_at_that_power_factor_per_cm3": {"300 K": 1e+21, "600 K": 1e+21, "900 K": 1e+21}, "seebeck_coefficient_at_that_power_factor_microvolt_per_K": {"300 K": 239, "600 K": 254, "900 K": 256}, "gap_of_these_bands_eV": 4.15}, "ground_state": {"method": "r²SCAN", "program": "dft", "energy_above_hull_meV_per_atom": 0, "magnetic_order": "none"}, "notes_on_the_results": {"notes": ["The holes are so heavy that they may hop rather than move in bands, which the calculation assumes.", "The bands are r²SCAN's, corrected by a fit to HSE06's own levels at 40 k-points. Near the edges the fit misses a point that is left out of it by about 2 meV, on average.", "The bands have a gap of 4.15 eV, against a gap of 3.31 eV in r²SCAN with spin–orbit coupling.", "Within 0.3 eV of their top, the valence bands have maxima at A (one valley, shared by 2 bands). Valleys with a barrier of under 15 meV between them count as one. Where two bands cross, the interpolation can make the crossing look like a valley.", "The sums count the calculated bands' states within 1.2 eV of the band edges, with BoltzTraP2's limit on the Fermi function's argument (fd._FD_XMAX) set to 60. For the second set, our script finds the mean squared velocity at each energy in bins of 0.005 meV, on up to eight randomly shifted k-meshes.", "BoltzTraP2 interpolated the bands from 419 k-points that symmetry leaves distinct, and misses further points near the edges by about 1 meV. The crystal's lattice planes lie up to 8.1 Å apart, so each k-point near a band edge was put on a line of 12 across the zone, at right angles to those planes. As a check, the sums were repeated with lines of half as many, and with a Fourier series that is smoother from one line to the next, each time with other random shifts. That changes the given tables of Seebeck coefficients and conductivities by 2% or less, with a coefficient's size taken as at least 86 μV/K and at most 500.", "The highest power factor is sought among the dopings of 10¹⁷ to 10²¹ per cm³ that give the coefficient the carriers' own sign, and leave the Fermi level within 0.5 eV of the gap. At 300, 600 and 900 K it is still rising at one of those limits."]}, "run_times": {"this_property": ["r²SCAN+SOC single point with band energies, 6 runs (14 atoms, 36 k-points): from 6 s (bands at 4 k-points) to 17 s (bands at 83 k-points) on 16 vCPUs (AMD EPYC), summing to 59 s.", "Gaussian-process model of a hybrid's correction to the bands, 3 runs: 1 to 2 s each on 4 vCPUs (AMD EPYC), summing to 5 s.", "HSE06+SOC single point with band energies, 2 runs (14 atoms, 32 k-points, light settings): 60 s (bands at 12 k-points) and 77 s (bands at 18 k-points) on 16 vCPUs (AMD EPYC).", "r²SCAN+SOC single point with band energies, 2 runs (14 atoms, 36 k-points, bands at 151 k-points): 30 to 96 s each on 16 vCPUs (Intel Xeon).", "BoltzTraP2, band interpolation and Boltzmann transport, 3 runs (14 atoms, 10 bands): from 20 s (291 irreducible k-points) to 25 s (419 irreducible k-points) on 4 vCPUs (AMD EPYC), summing to 66 s.", "BoltzTraP2, band interpolation and search for valleys (14 atoms, 10 bands, 123 irreducible k-points): 3 s on 4 vCPUs (AMD EPYC).", "Together these used 91 vCPU-minutes."]}}